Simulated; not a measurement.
{"material": "amorphous Si₀.₈P₀.₂O₂.₁ on monolayer MoSe₂", "family": "amorphous insulators on monolayer channels", "design": {"channel": "MoSe2", "host": "Si", "guest": "P", "share": 0.2, "nitrogen": 0}, "what": "band alignment of amorphous Si₀.₈P₀.₂O₂.₁ and monolayer MoSe₂, as the mean of 16 stacks", "method": "A stack is periodic, with one perfect trigonal prismatic sheet of 12 formula units between the two faces of a film of the insulator. The film was melted and quenched alone by the learned potential PET-MAD, with every mass set to 25 u, and four hydrogens on each face, which extra anions balance (two H₂O in an oxide). Restraints kept it within 21 Å, the anions apart, and each hydrogen on an anion near its face. That potential, with D3's dispersion, laid the sheet on the film and set the stack's height. Then r²SCAN+rVV10 relaxed its atoms for up to about eight steps at Γ, and r²SCAN at one other k-point lined up the sheet and the film's middle by the potentials at their atoms. The insulator's edges are medians over 6 cells of the glass alone, which PET-MAD quenched and r²SCAN relaxed. They are from PBE0 with 1/ε∞ of exact exchange, in one snapshot of PET-MAD's zero-point and 300 K vibrations. The sheet is cut from the 2H crystal, as r²SCAN+rVV10 relaxes that. Its edges are the free sheet's in HSE06, each moved as spin–orbit coupling moves r²SCAN's. The code is our DFT code, but for the crystal, the spin–orbit shifts and the glass's ε∞, which are VASP's. The optical permittivity is from r²SCAN in VASP.", "check_against_measurements": {"summary": "This method failed its check, against 20 barriers for holes by photoemission on MoS₂ and WS₂ of one or more layers. A change of insulator was 1.31 eV off (root mean square), where 0.5 was allowed and predicting no change gives 1.28. The values were 1.0 eV off, and the worst, one each of TiO₂ and ZnO, 2.5 eV. Three changes of channel on silica were 0.95 eV off, against 0.57. Six conduction edges by internal photoemission were from 0.4 eV too low to 1.4 eV too high. These figures are from before hydrogen was tethered to the anions in the melt. The channel's gap, which the barrier for electrons subtracts, is unchecked, as are the density, the permittivity and the bonds.", "properties": {}}, "caveats": ["The barriers rest on the dipoles of the film's faces, which the potential and the assumed amount of hydrogen set, and the standard errors leave that out. The potential feels no long-range field, and nothing keeps a film unpolarised. So a stack's barriers are for the film's middle, between faces whose own can differ by 2 eV. An insulator that is grown on a sheet may meet it quite differently, and its screening of the sheet's gap isn't included.", "A stack has a gap if r²SCAN gives it over 0.3 eV at its one k-point. The others are averaged in, and the mean is unsound if they are the majority.", "By our own rule, a cell is partly crystallised if its cations' strongest Bragg peak is over half a perfect crystal's. Glassy ones have 0.15 to 0.4 of it, and some lie between.", "The hybrid's gaps of these glasses can miss those of real films by about 2 eV either way. Silica's is 9.9 eV against a measured 8.9 (Afanas'ev and Stesmans, 2000).", "The quick quench leaves defects in some films, such as molecules of water, or silicon with under four anions."], "percent_of_stacks_with_a_gap": 81.25, "channel_gap_ev": 1.799, "values": {"electron_barrier_ev": 2.487, "hole_barrier_ev": 4.941, "insulator_gap_ev": 9.227, "density_g_cm3": 2.182, "optical_permittivity": 2.102}, "standard_errors_of_sampling": {"electron_barrier_ev": 0.258, "hole_barrier_ev": 0.3, "insulator_gap_ev": 0.178, "density_g_cm3": 0.041, "optical_permittivity": 0.024}, "standard_deviation_between_stacks_ev": 1.011, "with_the_glass_edges_from": {"r2scan": {"electron_barrier_ev": 1.325, "hole_barrier_ev": 2.411}, "hse06": {"electron_barrier_ev": 1.516, "hole_barrier_ev": 3.285}, "dielectric_dependent_pbe0_at_rest": {"electron_barrier_ev": 2.674, "hole_barrier_ev": 5.25}}, "partly_crystallised_but_counted_with_the_rest": {"stacks": "0 of 16", "cells_of_the_glass": "0 of 6"}, "estimate_for_four_sheets": {"how": "No such stack was calculated. Four free sheets' edges are placed by the potentials at their outermost sheet's atoms, in the monolayer's line-up. They are from a 6×6 k-mesh, which can widen the gap by about 0.1 eV.", "electron_barrier_ev": 2.526, "hole_barrier_ev": 5.162, "channel_gap_ev": 1.539}, "definitions": "The barrier for holes is the channel's valence edge less the insulator's, and that for electrons is the insulator's conduction edge less the channel's. By our own rule, the glass's valence edge passes over one filled level for every 20 anions, which in oxides usually puts it 0.2 to 0.7 eV under the highest, and with nitrogen can put it further. Its conduction edge passes over up to as many empty levels that are spread over fewer than ten atoms.", "run_times": ["r²SCAN and HSE06 on the channel in our DFT code, 2 runs (3 to 12 atoms): 10 to 58 s each on 16 vCPUs (AMD EPYC).", "melt, quench and vibrations of the glass with PET-MAD, 6 runs (124 atoms): 1,257 to 6,115 s each on 4 vCPUs (AMD EPYC, Intel Xeon).", "r²SCAN relaxation of the glass in our DFT code, 6 runs (124 atoms): 129 to 330 s each on 16 vCPUs (AMD EPYC, Intel Xeon).", "levels of the glass in our DFT code, once with HSE06 and twice with dielectric-dependent PBE0, 6 runs (124 atoms): 301 to 378 s each on 16 vCPUs (AMD EPYC).", "melt and quench of the film with PET-MAD, 16 runs (136 atoms): 2,021 to 2,510 s each on 4 vCPUs (AMD EPYC).", "relaxation of the sheet on the film with PET-MAD and D3, 16 runs (172 atoms): 573 to 1,009 s each on 4 vCPUs (AMD EPYC).", "r²SCAN+rVV10 relaxation of the stack in our DFT code, 16 runs (172 atoms): 79 to 192 s each on 16 vCPUs (AMD EPYC, Intel Xeon)."]}